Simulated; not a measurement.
{"material": "amorphous Y₀.₉Si₀.₁O₁.₅₅ on GaN", "family": "amorphous insulators on GaN and silicon carbide", "design": {"channel": "GaN", "host": "Y", "guest": "Si", "share": 0.1, "nitrogen": 0}, "what": "one cell of amorphous Y₀.₉Si₀.₁O₁.₅₅", "formula": "Y36O62Si4", "method": "Quenched from the melt with the learned potential PET-MAD, which also gave the vibrations, and relaxed with its cell in r²SCAN (our DFT code). The gap with vibrations is from one snapshot, so its difference from the gap at rest is noisy. A gap is at Γ. It passes over one filled level for every 20 anions, and up to as many empty ones that are spread over fewer than ten atoms. The optical permittivity is from r²SCAN in VASP.", "check_against_measurements": {"summary": "Barriers for holes were compared with 18 photoemission values from three groups, mostly of simple oxides on GaN. A change of insulator within one group's values was 0.63 eV off, against 1.03 eV for predicting no change, but among the metal oxides alone it was hardly better than predicting no change. Barriers for electrons failed the same check (1.6 eV off, no better than no change), and oxynitrides, the interface's own dipole and the other properties are unchecked.", "properties": {"barrier for holes": {"bar": "missed, with an error in a change of 0.63 eV, where 0.5 was allowed and predicting no change gives 1.03", "least_change_taken_as_resolved": "0.65 eV"}}, "failed": {"barrier for electrons": "an error in a change of 1.63 eV, against a bar of 0.50 and 1.60 for predicting no change"}}, "known_limit": "Against 12 measured cases on GaN and SiC, ten of this method's conduction edges were within about 0.8 eV, as often high as low. MgO's was about 3 eV too low, and that of an oxide of Al and Ti 1.5 eV too high. So a change in the barrier for electrons between insulators was no better than predicting none.", "caveats": ["By our own rule, a cell is partly crystallised if its cations' strongest Bragg peak is over half a perfect crystal's. Glassy ones have 0.15 to 0.4 of it, and some lie between.", "The hybrid's gaps of these glasses can miss those of real films by about 2 eV either way. Silica's is 9.9 eV against a measured 8.9 (Afanas'ev and Stesmans, 2000), and MgO's barriers on GaN are 2.3 eV for holes and 0.1 for electrons, against a measured 1.2 and 2.8 (Supardan and colleagues, 2019)."], "quench_ps": 13.8, "partly_crystallised": false, "density_g_cm3": 4.863, "optical_permittivity_zz": 3.679, "gap_ev": {"r2scan": 4.397, "hse06": 5.388, "dielectric_dependent_pbe0": 6.324, "dielectric_dependent_pbe0_with_vibrations": 6.111}, "cations": {"Si": {"anions_around": 4.0, "median_bond_angstrom": 1.641}, "Y": {"anions_around": 6.361, "median_bond_angstrom": 2.289}}, "largest_force_left_ev_angstrom": 0.036, "structure_from_learned_potential": {"lattice_angstrom": [[11.446, 0.0, 0.0], [0.0, 11.446, 0.0], [0.0, 0.0, 11.446]], "sites_fractional": [["Si", 0.6254, 0.5354, 0.3812], ["O", 0.0098, 0.511, 0.5971], ["Y", 0.2087, 0.7938, 0.8266], ["Y", 0.989, 0.33, 0.5143], ["Y", 0.4516, 0.5933, 0.8987], ["O", 0.2185, 0.0503, 0.1042], ["O", 0.5081, 0.5823, 0.3086], ["Y", 0.6415, 0.449, 0.6799], ["O", 0.5426, 0.3022, 0.089], ["O", 0.7326, 0.6033, 0.3118], ["O", 0.0301, 0.5346, 0.9679], ["Y", 0.1611, 0.2897, 0.2442], ["O", 0.5956, 0.9965, 0.041], ["O", 0.6462, 0.5674, 0.0167], ["O", 0.1866, 0.1336, 0.3506], ["Y", 0.9631, 0.5312, 0.7875], ["Y", 0.4901, 0.9054, 0.8886], ["Y", 0.2559, 0.858, 0.1234], ["Si", 0.0431, 0.6427, 0.5557], ["Y", 0.7414, 0.0602, 0.9284], ["O", 0.8905, 0.7051, 0.8434], ["Y", 0.8373, 0.211, 0.1915], ["O", 0.1684, 0.3136, 0.5828], ["O", 0.792, 0.4429, 0.8082], ["Y", 0.6049, 0.6867, 0.1567], ["O", 0.4829, 0.9646, 0.7046], ["O", 0.5233, 0.3226, 0.5859], ["O", 0.2741, 0.4646, 0.2788], ["Y", 0.6849, 0.3881, 0.9774], ["Y", 0.5063, 0.1247, 0.1484], ["O", 0.5077, 0.7558, 0.0069], ["Y", 0.2435, 0.9222, 0.5416], ["Y", 0.0544, 0.7768, 0.3197], ["Y", 0.767, 0.7657, 0.4443], ["O", 0.0964, 0.9207, 0.4369], ["Y", 0.4506, 0.4073, 0.223], ["O", 0.6263, 0.398, 0.3452], ["Y", 0.6798, 0.9655, 0.6601], ["Y", 0.9426, 0.0284, 0.4596], ["O", 0.3313, 0.2346, 0.7511], ["Y", 0.8468, 0.2373, 0.751], ["O", 0.3876, 0.0048, 0.2747], ["O", 0.3836, 0.229, 0.2877], ["Y", 0.8983, 0.5085, 0.2613], ["O", 0.5972, 0.6264, 0.7616], ["O", 0.5359, 0.4015, 0.8488], ["O", 0.937, 0.6792, 0.4647], ["O", 0.1537, 0.6663, 0.4718], ["Y", 0.9611, 0.8871, 0.747], ["Y", 0.5138, 0.9346, 0.4187], ["O", 0.8104, 0.2404, 0.9528], ["O", 0.8505, 0.9091, 0.584], ["O", 0.8423, 0.3947, 0.1261], ["O", 0.0498, 0.8682, 0.9155], ["O", 0.6865, 0.8878, 0.8359], ["Y", 0.3666, 0.3365, 0.9312], ["O", 0.85, 0.0428, 0.0901], ["O", 0.3817, 0.8045, 0.4807], ["O", 0.018, 0.6278, 0.1932], ["Y", 0.32, 0.624, 0.3924], ["Y", 0.0286, 0.0291, 0.0317], ["O", 0.6673, 0.1398, 0.7578], ["O", 0.0637, 0.8696, 0.1484], ["O", 0.0647, 0.713, 0.6802], ["O", 0.9765, 0.1554, 0.6082], ["O", 0.61, 0.0777, 0.5154], ["O", 0.3007, 0.9405, 0.9309], ["O", 0.1924, 0.3604, 0.0621], ["Y", 0.7436, 0.9311, 0.1929], ["O", 0.1593, 0.1357, 0.9102], ["Y", 0.3245, 0.4042, 0.6448], ["Si", 0.2694, 0.0749, 0.9748], ["O", 0.3928, 0.5019, 0.0623], ["Y", 0.2056, 0.5533, 0.1073], ["O", 0.389, 0.5612, 0.5592], ["Y", 0.4818, 0.1533, 0.6637], ["O", 0.639, 0.5759, 0.5151], ["O", 0.6202, 0.8263, 0.5436], ["O", 0.3627, 0.075, 0.4867], ["Y", 0.6799, 0.2399, 0.4504], ["O", 0.0156, 0.3232, 0.7998], ["O", 0.7786, 0.7681, 0.082], ["Y", 0.7132, 0.707, 0.8963], ["O", 0.8634, 0.1924, 0.3846], ["O", 0.0187, 0.3845, 0.3341], ["O", 0.3915, 0.1438, 0.9787], ["O", 0.1519, 0.9552, 0.7023], ["Y", 0.4877, 0.7104, 0.6236], ["O", 0.0183, 0.2059, 0.1339], ["O", 0.3871, 0.7499, 0.7863], ["Si", 0.3244, 0.1126, 0.3513], ["O", 0.868, 0.8879, 0.3345], ["O", 0.243, 0.7233, 0.2484], ["Y", 0.0091, 0.3404, 0.9924], ["O", 0.7881, 0.3323, 0.5844], ["O", 0.9065, 0.0497, 0.8298], ["O", 0.6659, 0.1161, 0.2571], ["Y", 0.9795, 0.7259, 0.0263], ["O", 0.3079, 0.4823, 0.818], ["O", 0.2164, 0.7123, 0.9992], ["Y", 0.1379, 0.1788, 0.7199], ["O", 0.6195, 0.8289, 0.2971]]}, "structure_after_r2scan": {"lattice_angstrom": [[11.246, 0.039, -0.146], [0.039, 11.516, -0.382], [-0.146, -0.382, 11.365]], "sites_fractional": [["Si", 0.6322, 0.5358, 0.3812], ["O", 0.9999, 0.5158, 0.5981], ["Y", 0.1997, 0.7831, 0.8295], ["Y", 0.9791, 0.3268, 0.512], ["Y", 0.447, 0.5962, 0.9011], ["O", 0.2477, 0.0642, 0.1075], ["O", 0.5102, 0.5808, 0.3112], ["Y", 0.6362, 0.447, 0.6763], ["O", 0.5316, 0.2965, 0.0785], ["O", 0.7323, 0.6066, 0.3107], ["O", 0.0335, 0.5223, 0.974], ["Y", 0.1674, 0.2919, 0.2503], ["O", 0.5935, 0.9945, 0.0412], ["O", 0.6366, 0.578, 0.0088], ["O", 0.177, 0.1297, 0.3463], ["Y", 0.9616, 0.514, 0.7926], ["Y", 0.4782, 0.9123, 0.8803], ["Y", 0.2883, 0.8511, 0.1245], ["Si", 0.0405, 0.6397, 0.5509], ["Y", 0.7358, 0.0635, 0.9321], ["O", 0.8959, 0.6851, 0.851], ["Y", 0.8382, 0.2238, 0.1957], ["O", 0.1624, 0.3156, 0.5811], ["O", 0.7864, 0.4332, 0.8128], ["Y", 0.5924, 0.6898, 0.1597], ["O", 0.4579, 0.9646, 0.6896], ["O", 0.5165, 0.3169, 0.5792], ["O", 0.2753, 0.4618, 0.2801], ["Y", 0.6837, 0.393, 0.9762], ["Y", 0.4924, 0.1222, 0.1435], ["O", 0.4664, 0.7713, 0.035], ["Y", 0.2701, 0.9276, 0.5714], ["Y", 0.0762, 0.78, 0.322], ["Y", 0.7766, 0.7795, 0.4336], ["O", 0.1177, 0.9183, 0.4554], ["Y", 0.4509, 0.4049, 0.2226], ["O", 0.6336, 0.3971, 0.3412], ["Y", 0.6948, 0.9704, 0.6637], ["Y", 0.9614, 0.0306, 0.4499], ["O", 0.3273, 0.2431, 0.7491], ["Y", 0.8366, 0.232, 0.7474], ["O", 0.3876, 0.9959, 0.2771], ["O", 0.3786, 0.2229, 0.2944], ["Y", 0.9072, 0.5215, 0.2686], ["O", 0.594, 0.6224, 0.767], ["O", 0.5315, 0.4019, 0.8439], ["O", 0.9381, 0.675, 0.4526], ["O", 0.1532, 0.6467, 0.4672], ["Y", 0.9777, 0.9053, 0.7286], ["Y", 0.5124, 0.9295, 0.4267], ["O", 0.8141, 0.2388, 0.9536], ["O", 0.8591, 0.9135, 0.5671], ["O", 0.8403, 0.4019, 0.1287], ["O", 0.0341, 0.8779, 0.9139], ["O", 0.6671, 0.881, 0.8291], ["Y", 0.3705, 0.3348, 0.9301], ["O", 0.8536, 0.0457, 0.0909], ["O", 0.3862, 0.7971, 0.4843], ["O", 0.0259, 0.6323, 0.1925], ["Y", 0.3253, 0.6207, 0.398], ["Y", 0.0435, 0.0246, 0.0593], ["O", 0.6477, 0.1438, 0.7705], ["O", 0.0875, 0.8729, 0.1556], ["O", 0.0681, 0.7258, 0.6706], ["O", 0.9751, 0.1551, 0.6078], ["O", 0.6162, 0.0741, 0.5199], ["O", 0.2859, 0.9329, 0.9308], ["O", 0.2017, 0.3539, 0.0651], ["Y", 0.7419, 0.9388, 0.1903], ["O", 0.15, 0.1335, 0.9153], ["Y", 0.323, 0.4059, 0.6435], ["Si", 0.2687, 0.073, 0.9679], ["O", 0.3991, 0.5067, 0.0668], ["Y", 0.2075, 0.5513, 0.1055], ["O", 0.3958, 0.5583, 0.5657], ["Y", 0.4815, 0.1561, 0.6661], ["O", 0.6451, 0.5723, 0.5193], ["O", 0.6285, 0.8257, 0.5457], ["O", 0.3598, 0.0769, 0.4882], ["Y", 0.6701, 0.2327, 0.4421], ["O", 0.0109, 0.3171, 0.8017], ["O", 0.7739, 0.7736, 0.0817], ["Y", 0.7187, 0.7108, 0.8966], ["O", 0.8659, 0.1901, 0.3838], ["O", 0.0118, 0.3836, 0.3352], ["O", 0.3976, 0.1283, 0.9487], ["O", 0.1545, 0.9748, 0.7128], ["Y", 0.5, 0.7111, 0.6268], ["O", 0.0211, 0.2088, 0.1391], ["O", 0.3847, 0.7525, 0.7866], ["Si", 0.3182, 0.1064, 0.352], ["O", 0.8825, 0.891, 0.3228], ["O", 0.2606, 0.719, 0.2458], ["Y", 0.0107, 0.3322, 0.996], ["O", 0.7814, 0.3259, 0.5852], ["O", 0.8581, 0.0396, 0.7881], ["O", 0.6589, 0.1302, 0.253], ["Y", 0.9894, 0.727, 0.027], ["O", 0.3008, 0.4852, 0.8229], ["O", 0.2016, 0.7079, 0.9958], ["Y", 0.1386, 0.1861, 0.7199], ["O", 0.625, 0.8375, 0.2973]]}, "run_times": ["r²SCAN and HSE06 on the channel's crystal in our DFT code (4 atoms): 11 s on 16 vCPUs (Intel Xeon).", "melt, quench and vibrations of the glass with PET-MAD, 6 runs (102 atoms): 940 to 2,115 s each on 4 vCPUs (AMD EPYC, Intel Xeon).", "r²SCAN relaxation of the glass in our DFT code, 6 runs (102 atoms): 167 to 469 s each on 16 vCPUs (AMD EPYC, Intel Xeon).", "levels of the glass in our DFT code, once with HSE06 and twice with dielectric-dependent PBE0, 6 runs (102 atoms): 212 to 444 s each on 16 vCPUs (AMD EPYC, Intel Xeon).", "melt and quench of the insulator on the channel with PET-MAD, 10 runs (279 atoms): 1,203 to 3,308 s each on 16 vCPUs (AMD EPYC).", "r²SCAN relaxation of the stack in our DFT code, 10 runs (369 atoms): 279 to 573 s each on 16 vCPUs (AMD EPYC, Intel Xeon)."]}